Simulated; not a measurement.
{"material": "amorphous Y₀.₉Hf₀.₁O₁.₅₅ on GaN", "family": "amorphous insulators on GaN and silicon carbide", "design": {"channel": "GaN", "host": "Y", "guest": "Hf", "share": 0.1, "nitrogen": 0}, "what": "one periodic stack of amorphous Y₀.₉Hf₀.₁O₁.₅₅ and GaN(0001), with two interfaces", "formula": "Ga120Hf4Y36H18N120O71", "method": "Quenched from the melt with the learned potential PET-MAD, and partly relaxed in r²SCAN with the channel's inner planes held. The barriers use this stack's line-up, HSE06 edges for the channel, and dielectric-dependent PBE0 edges for the vibrating glass. The channel is two mirrored halves, whose backs are capped with hydrogen and face each other across a gap.", "check_against_measurements": {"summary": "Barriers for holes were compared with 18 photoemission values from three groups, mostly of simple oxides on GaN. A change of insulator within one group's values was 0.63 eV off, against 1.03 eV for predicting no change, but among the metal oxides alone it was hardly better than predicting no change. Barriers for electrons failed the same check (1.6 eV off, no better than no change), and oxynitrides, the interface's own dipole and the other properties are unchecked.", "properties": {"barrier for holes": {"bar": "missed, with an error in a change of 0.63 eV, where 0.5 was allowed and predicting no change gives 1.03", "least_change_taken_as_resolved": "0.65 eV"}}, "failed": {"barrier for electrons": "an error in a change of 1.63 eV, against a bar of 0.50 and 1.60 for predicting no change"}}, "known_limit": "Against 12 measured cases on GaN and SiC, ten of this method's conduction edges were within about 0.8 eV, as often high as low. MgO's was about 3 eV too low, and that of an oxide of Al and Ti 1.5 eV too high. So a change in the barrier for electrons between insulators was no better than predicting none.", "caveats": ["By our own rule, a cell is partly crystallised if its cations' strongest Bragg peak is over half a perfect crystal's. Glassy ones have 0.15 to 0.4 of it, and some lie between.", "The hybrid's gaps of these glasses can miss those of real films by about 2 eV either way. Silica's is 9.9 eV against a measured 8.9 (Afanas'ev and Stesmans, 2000), and MgO's barriers on GaN are 2.3 eV for holes and 0.1 for electrons, against a measured 1.2 and 2.8 (Supardan and colleagues, 2019)."], "quench_ps": 13.8, "partly_crystallised": false, "strongest_bragg_peak_of_the_cations": 0.45, "barriers_ev": {"electrons": 1.098, "holes": 1.494}, "r2scan_gap_at_one_k_point_ev": 2.386, "largest_force_left_ev_angstrom": 0.093, "structure_from_learned_potential": {"lattice_angstrom": [[9.567, 5.524, 0.0], [-9.567, 5.524, 0.0], [0.0, 0.0, 45.507]], "sites_fractional": [["Ga", 0.0065, 0.5099, 0.6165], ["Ga", 0.1712, 0.8384, 0.6181], ["Ga", 0.0078, 0.0058, 0.6162], ["Ga", 0.1629, 0.3369, 0.6189], ["Ga", 0.3367, 0.6716, 0.6166], ["Ga", 0.3371, 0.1719, 0.6188], ["Ga", 0.5029, 0.5017, 0.6165], ["Ga", 0.669, 0.8331, 0.6121], ["Ga", 0.5029, 0.0036, 0.6158], ["Ga", 0.675, 0.3379, 0.6168], ["Ga", 0.8411, 0.6717, 0.6175], ["Ga", 0.8325, 0.1627, 0.6159], ["N", 0.172, 0.6742, 0.6025], ["N", 0.334, 0.0047, 0.6032], ["N", 0.1724, 0.1748, 0.6033], ["N", 0.3341, 0.5017, 0.6035], ["N", 0.5021, 0.8372, 0.6013], ["N", 0.5045, 0.3349, 0.6035], ["N", 0.6713, 0.664, 0.6018], ["N", 0.8396, 0.0017, 0.6013], ["N", 0.6698, 0.1694, 0.6022], ["N", 0.8385, 0.5051, 0.6024], ["N", 0.0057, 0.8375, 0.603], ["N", 0.9983, 0.3368, 0.6033], ["Ga", 0.1674, 0.668, 0.5596], ["Ga", 0.3328, 0.0006, 0.5601], ["Ga", 0.168, 0.1683, 0.5602], ["Ga", 0.3331, 0.4998, 0.5602], ["Ga", 0.4994, 0.8337, 0.5589], ["Ga", 0.5003, 0.3329, 0.5601], ["Ga", 0.6675, 0.6651, 0.5591], ["Ga", 0.835, 0.0009, 0.5588], ["Ga", 0.6672, 0.1671, 0.5595], ["Ga", 0.8339, 0.5006, 0.5597], ["Ga", 0.0008, 0.8336, 0.5599], ["Ga", 0.0002, 0.334, 0.5601], ["N", 0.0, 0.5, 0.5454], ["N", 0.1667, 0.8333, 0.5454], ["N", 0.0, 0.0, 0.5454], ["N", 0.1667, 0.3333, 0.5454], ["N", 0.3333, 0.6667, 0.5454], ["N", 0.3333, 0.1667, 0.5454], ["N", 0.5, 0.5, 0.5454], ["N", 0.6667, 0.8333, 0.5454], ["N", 0.5, 0.0, 0.5454], ["N", 0.6667, 0.3333, 0.5454], ["N", 0.8333, 0.6667, 0.5454], ["N", 0.8333, 0.1667, 0.5454], ["Ga", 0.0, 0.5, 0.5024], ["Ga", 0.1667, 0.8333, 0.5024], ["Ga", 0.0, 0.0, 0.5024], ["Ga", 0.1667, 0.3333, 0.5024], ["Ga", 0.3333, 0.6667, 0.5024], ["Ga", 0.3333, 0.1667, 0.5024], ["Ga", 0.5, 0.5, 0.5024], ["Ga", 0.6667, 0.8333, 0.5024], ["Ga", 0.5, 0.0, 0.5024], ["Ga", 0.6667, 0.3333, 0.5024], ["Ga", 0.8333, 0.6667, 0.5024], ["Ga", 0.8333, 0.1667, 0.5024], ["N", 0.1667, 0.6667, 0.4883], ["N", 0.3333, 1.0, 0.4883], ["N", 0.1667, 0.1667, 0.4883], ["N", 0.3333, 0.5, 0.4883], ["N", 0.5, 0.8333, 0.4883], ["N", 0.5, 0.3333, 0.4883], ["N", 0.6667, 0.6667, 0.4883], ["N", 0.8333, 1.0, 0.4883], ["N", 0.6667, 0.1667, 0.4883], ["N", 0.8333, 0.5, 0.4883], ["N", 0.0, 0.8333, 0.4883], ["N", 1.0, 0.3333, 0.4883], ["Ga", 0.1667, 0.6667, 0.4453], ["Ga", 0.3333, 1.0, 0.4453], ["Ga", 0.1667, 0.1667, 0.4453], ["Ga", 0.3333, 0.5, 0.4453], ["Ga", 0.5, 0.8333, 0.4453], ["Ga", 0.5, 0.3333, 0.4453], ["Ga", 0.6667, 0.6667, 0.4453], ["Ga", 0.8333, 1.0, 0.4453], ["Ga", 0.6667, 0.1667, 0.4453], ["Ga", 0.8333, 0.5, 0.4453], ["Ga", 0.0, 0.8333, 0.4453], ["Ga", 1.0, 0.3333, 0.4453], ["N", 0.0, 0.5, 0.4313], ["N", 0.1667, 0.8333, 0.4313], ["N", 0.0, 0.0, 0.4313], ["N", 0.1667, 0.3333, 0.4313], ["N", 0.3333, 0.6667, 0.4313], ["N", 0.3333, 0.1667, 0.4313], ["N", 0.5, 0.5, 0.4313], ["N", 0.6667, 0.8333, 0.4313], ["N", 0.5, 0.0, 0.4313], ["N", 0.6667, 0.3333, 0.4313], ["N", 0.8333, 0.6667, 0.4313], ["N", 0.8333, 0.1667, 0.4313], ["Ga", 0.0, 0.5, 0.3883], ["Ga", 0.1667, 0.8333, 0.3883], ["Ga", 0.0, 0.0, 0.3883], ["Ga", 0.1667, 0.3333, 0.3883], ["Ga", 0.3333, 0.6667, 0.3883], ["Ga", 0.3333, 0.1667, 0.3883], ["Ga", 0.5, 0.5, 0.3883], ["Ga", 0.6667, 0.8333, 0.3883], ["Ga", 0.5, 0.0, 0.3883], ["Ga", 0.6667, 0.3333, 0.3883], ["Ga", 0.8333, 0.6667, 0.3883], ["Ga", 0.8333, 0.1667, 0.3883], ["N", 0.1667, 0.6667, 0.3742], ["N", 0.3333, 1.0, 0.3742], ["N", 0.1667, 0.1667, 0.3742], ["N", 0.3333, 0.5, 0.3742], ["N", 0.5, 0.8333, 0.3742], ["N", 0.5, 0.3333, 0.3742], ["N", 0.6667, 0.6667, 0.3742], ["N", 0.8333, 1.0, 0.3742], ["N", 0.6667, 0.1667, 0.3742], ["N", 0.8333, 0.5, 0.3742], ["N", 0.0, 0.8333, 0.3742], ["N", 1.0, 0.3333, 0.3742], ["H", 0.3333, 1.0, 0.3518], ["H", 0.1667, 0.1667, 0.3518], ["H", 0.3333, 0.5, 0.3518], ["H", 0.5, 0.8333, 0.3518], ["H", 0.6667, 0.6667, 0.3518], ["H", 0.6667, 0.1667, 0.3518], ["H", 0.8333, 0.5, 0.3518], ["H", 0.0, 0.8333, 0.3518], ["H", 1.0, 0.3333, 0.3518], ["Ga", 0.9985, 0.5115, 0.0002], ["Ga", 0.1681, 0.8419, 0.0002], ["Ga", 0.991, 0.9952, 0.9988], ["Ga", 0.1671, 0.3298, 0.9988], ["Ga", 0.3233, 0.6546, 0.9992], ["Ga", 0.332, 0.1674, 0.0088], ["Ga", 0.502, 0.5002, 0.9991], ["Ga", 0.6566, 0.8328, 0.9982], ["Ga", 0.5002, 0.0004, 0.9995], ["Ga", 0.6657, 0.3281, 0.9991], ["Ga", 0.8288, 0.6678, 0.9974], ["Ga", 0.8381, 0.1725, 0.0001], ["N", 0.1676, 0.674, 0.0141], ["N", 0.3362, 0.0026, 0.0154], ["N", 0.1607, 0.1612, 0.0141], ["N", 0.3331, 0.4939, 0.014], ["N", 0.4898, 0.8283, 0.0133], ["N", 0.501, 0.3333, 0.0145], ["N", 0.665, 0.6696, 0.013], ["N", 0.8268, 0.9991, 0.0136], ["N", 0.6667, 0.1643, 0.0143], ["N", 0.8267, 0.5006, 0.0134], ["N", 0.9957, 0.8315, 0.0135], ["N", 0.0064, 0.343, 0.0136], ["Ga", 0.1673, 0.6675, 0.0569], ["Ga", 0.334, 0.9981, 0.0583], ["Ga", 0.1635, 0.166, 0.0578], ["Ga", 0.3335, 0.4993, 0.0567], ["Ga", 0.4989, 0.8323, 0.0564], ["Ga", 0.5027, 0.3358, 0.0579], ["Ga", 0.6672, 0.6678, 0.0562], ["Ga", 0.8316, 0.9995, 0.0565], ["Ga", 0.6669, 0.1664, 0.0569], ["Ga", 0.8327, 0.5007, 0.0565], ["Ga", 0.9988, 0.8326, 0.0564], ["Ga", 0.0011, 0.3351, 0.0566], ["N", 0.0, 0.5, 0.0711], ["N", 0.1667, 0.8333, 0.0711], ["N", 0.0, 0.0, 0.0711], ["N", 0.1667, 0.3333, 0.0711], ["N", 0.3333, 0.6667, 0.0711], ["N", 0.3333, 0.1667, 0.0711], ["N", 0.5, 0.5, 0.0711], ["N", 0.6667, 0.8333, 0.0711], ["N", 0.5, 0.0, 0.0711], ["N", 0.6667, 0.3333, 0.0711], ["N", 0.8333, 0.6667, 0.0711], ["N", 0.8333, 0.1667, 0.0711], ["Ga", 0.0, 0.5, 0.1141], ["Ga", 0.1667, 0.8333, 0.1141], ["Ga", 0.0, 0.0, 0.1141], ["Ga", 0.1667, 0.3333, 0.1141], ["Ga", 0.3333, 0.6667, 0.1141], ["Ga", 0.3333, 0.1667, 0.1141], ["Ga", 0.5, 0.5, 0.1141], ["Ga", 0.6667, 0.8333, 0.1141], ["Ga", 0.5, 0.0, 0.1141], ["Ga", 0.6667, 0.3333, 0.1141], ["Ga", 0.8333, 0.6667, 0.1141], ["Ga", 0.8333, 0.1667, 0.1141], ["N", 0.1667, 0.6667, 0.1282], ["N", 0.3333, 1.0, 0.1282], ["N", 0.1667, 0.1667, 0.1282], ["N", 0.3333, 0.5, 0.1282], ["N", 0.5, 0.8333, 0.1282], ["N", 0.5, 0.3333, 0.1282], ["N", 0.6667, 0.6667, 0.1282], ["N", 0.8333, 1.0, 0.1282], ["N", 0.6667, 0.1667, 0.1282], ["N", 0.8333, 0.5, 0.1282], ["N", 0.0, 0.8333, 0.1282], ["N", 1.0, 0.3333, 0.1282], ["Ga", 0.1667, 0.6667, 0.1712], ["Ga", 0.3333, 1.0, 0.1712], ["Ga", 0.1667, 0.1667, 0.1712], ["Ga", 0.3333, 0.5, 0.1712], ["Ga", 0.5, 0.8333, 0.1712], ["Ga", 0.5, 0.3333, 0.1712], ["Ga", 0.6667, 0.6667, 0.1712], ["Ga", 0.8333, 1.0, 0.1712], ["Ga", 0.6667, 0.1667, 0.1712], ["Ga", 0.8333, 0.5, 0.1712], ["Ga", 0.0, 0.8333, 0.1712], ["Ga", 1.0, 0.3333, 0.1712], ["N", 0.0, 0.5, 0.1853], ["N", 0.1667, 0.8333, 0.1853], ["N", 0.0, 0.0, 0.1853], ["N", 0.1667, 0.3333, 0.1853], ["N", 0.3333, 0.6667, 0.1853], ["N", 0.3333, 0.1667, 0.1853], ["N", 0.5, 0.5, 0.1853], ["N", 0.6667, 0.8333, 0.1853], ["N", 0.5, 0.0, 0.1853], ["N", 0.6667, 0.3333, 0.1853], ["N", 0.8333, 0.6667, 0.1853], ["N", 0.8333, 0.1667, 0.1853], ["Ga", 0.0, 0.5, 0.2283], ["Ga", 0.1667, 0.8333, 0.2283], ["Ga", 0.0, 0.0, 0.2283], ["Ga", 0.1667, 0.3333, 0.2283], ["Ga", 0.3333, 0.6667, 0.2283], ["Ga", 0.3333, 0.1667, 0.2283], ["Ga", 0.5, 0.5, 0.2283], ["Ga", 0.6667, 0.8333, 0.2283], ["Ga", 0.5, 0.0, 0.2283], ["Ga", 0.6667, 0.3333, 0.2283], ["Ga", 0.8333, 0.6667, 0.2283], ["Ga", 0.8333, 0.1667, 0.2283], ["N", 0.1667, 0.6667, 0.2424], ["N", 0.3333, 1.0, 0.2424], ["N", 0.1667, 0.1667, 0.2424], ["N", 0.3333, 0.5, 0.2424], ["N", 0.5, 0.8333, 0.2424], ["N", 0.5, 0.3333, 0.2424], ["N", 0.6667, 0.6667, 0.2424], ["N", 0.8333, 1.0, 0.2424], ["N", 0.6667, 0.1667, 0.2424], ["N", 0.8333, 0.5, 0.2424], ["N", 0.0, 0.8333, 0.2424], ["N", 1.0, 0.3333, 0.2424], ["H", 0.3333, 1.0, 0.2648], ["H", 0.1667, 0.1667, 0.2648], ["H", 0.3333, 0.5, 0.2648], ["H", 0.5, 0.8333, 0.2648], ["H", 0.6667, 0.6667, 0.2648], ["H", 0.6667, 0.1667, 0.2648], ["H", 0.8333, 0.5, 0.2648], ["H", 0.0, 0.8333, 0.2648], ["H", 1.0, 0.3333, 0.2648], ["O", 0.4823, 0.8068, 0.8516], ["Y", 0.5136, 0.8201, 0.8028], ["O", 0.827, 0.1387, 0.6564], ["O", 0.3866, 0.6281, 0.9031], ["Y", 0.5541, 0.6301, 0.7502], ["O", 0.136, 0.3352, 0.9015], ["O", 0.7188, 0.7893, 0.878], ["O", 0.5551, 0.8774, 0.7084], ["O", 0.1975, 0.1874, 0.7221], ["O", 0.4911, 0.0033, 0.9588], ["O", 0.2948, 0.185, 0.9128], ["Y", 0.1898, 0.5349, 0.7419], ["O", 0.0756, 0.8315, 0.7806], ["O", 0.1738, 0.5186, 0.8348], ["Y", 0.8983, 0.7517, 0.8668], ["Y", 0.3521, 0.4474, 0.929], ["O", 0.0196, 0.009, 0.657], ["O", 0.4522, 0.4231, 0.7752], ["O", 0.6728, 0.8163, 0.6515], ["Y", 0.3172, 0.4678, 0.8039], ["O", 0.87, 0.018, 0.7245], ["O", 0.9132, 0.2854, 0.846], ["O", 0.6765, 0.0395, 0.8231], ["Y", 0.4262, 0.7905, 0.9329], ["O", 0.0272, 0.3408, 0.7203], ["O", 0.3392, 0.1817, 0.6603], ["Hf", 0.0188, 0.6755, 0.6868], ["Y", 0.8247, 0.3693, 0.7491], ["O", 0.9638, 0.9891, 0.9594], ["O", 0.5195, 0.9862, 0.7682], ["Y", 0.546, 0.1836, 0.6855], ["O", 0.0082, 0.8289, 0.7117], ["Y", 0.3171, 0.8644, 0.8599], ["Y", 0.5004, 0.621, 0.8657], ["O", 0.3557, 0.0267, 0.7163], ["Y", 0.0336, 0.396, 0.9393], ["O", 0.2934, 0.6057, 0.9596], ["O", 0.8571, 0.5766, 0.8327], ["Y", 0.4173, 0.2486, 0.7494], ["Y", 0.8975, 0.1448, 0.809], ["O", 0.6088, 0.2771, 0.8987], ["Y", 0.8992, 0.8352, 0.7528], ["O", 0.0054, 0.5558, 0.9604], ["Y", 0.7992, 0.3931, 0.8676], ["O", 0.0025, 0.0442, 0.7794], ["O", 0.7488, 0.629, 0.7663], ["Y", 0.0681, 0.6502, 0.8103], ["O", 0.493, 0.0151, 0.6556], ["O", 0.6299, 0.3074, 0.7747], ["O", 0.8608, 0.5887, 0.8972], ["Hf", 0.0356, 0.1888, 0.7454], ["O", 0.8691, 0.6734, 0.6583], ["O", 0.8691, 0.5008, 0.7076], ["O", 0.3695, 0.5307, 0.7153], ["Y", 0.7896, 0.8449, 0.9303], ["Y", 0.6922, 0.5246, 0.6857], ["Y", 0.5319, 0.1349, 0.8084], ["O", 0.8779, 0.342, 0.9068], ["O", 0.5177, 0.3484, 0.7088], ["Y", 0.0687, 0.1169, 0.9217], ["O", 0.6055, 0.3245, 0.837], ["O", 0.8241, 0.6773, 0.9558], ["O", 0.9958, 0.8882, 0.9062], ["Y", 0.6723, 0.4679, 0.93], ["O", 0.3695, 0.6435, 0.7723], ["O", 0.1432, 0.341, 0.7744], ["Y", 0.3598, 0.8515, 0.6855], ["O", 0.5035, 0.5015, 0.6581], ["Y", 0.9231, 0.3344, 0.6792], ["O", 0.8426, 0.1815, 0.7653], ["Y", 0.17, 0.0149, 0.6888], ["O", 0.3633, 0.0719, 0.8454], ["O", 0.549, 0.6274, 0.8169], ["O", 0.0248, 0.5352, 0.6573], ["Y", 0.2819, 0.8883, 0.7598], ["Hf", 0.6754, 0.0098, 0.7409], ["Y", 0.6861, 0.9755, 0.8708], ["O", 0.6773, 0.8541, 0.7663], ["O", 0.8653, 0.2151, 0.9612], ["Y", 0.4373, 0.273, 0.8717], ["O", 0.3504, 0.6938, 0.6566], ["Y", 0.0321, 0.7316, 0.932], ["O", 0.1651, 0.3028, 0.9583], ["Y", 0.5137, 0.6856, 0.6813], ["O", 0.8339, 0.046, 0.9086], ["O", 0.3273, 0.3899, 0.8496], ["Y", 0.6999, 0.1665, 0.9294], ["Y", 0.3483, 0.0315, 0.9297], ["O", 0.3322, 0.0871, 0.7832], ["O", 0.0689, 0.1542, 0.8382], ["O", 0.7115, 0.1895, 0.7151], ["Y", 0.3098, 0.3515, 0.6848], ["O", 0.0184, 0.5276, 0.7704], ["O", 0.6981, 0.3482, 0.6575], ["Y", 0.1542, 0.0114, 0.8139], ["O", 0.1868, 0.8993, 0.9613], ["O", 0.3061, 0.8232, 0.8078], ["Hf", 0.1146, 0.3408, 0.8584], ["O", 0.5345, 0.9864, 0.8997], ["O", 0.1888, 0.7118, 0.7169], ["Y", 0.6579, 0.4978, 0.8038], ["O", 0.5148, 0.4826, 0.9594], ["O", 0.1746, 0.8419, 0.6608], ["O", 0.6539, 0.3064, 0.9593], ["O", 0.1, 0.8313, 0.8441], ["O", 0.5259, 0.4769, 0.897], ["O", 0.1418, 0.34, 0.6592], ["Y", 0.8305, 0.9634, 0.678], ["O", 0.2472, 0.8263, 0.9077], ["O", 0.6838, 0.6954, 0.7093], ["O", 0.6202, 0.8238, 0.9578]]}, "structure_after_r2scan": {"lattice_angstrom": [[9.567, 5.524, 0.0], [-9.567, 5.524, 0.0], [0.0, 0.0, 45.507]], "sites_fractional": [["Ga", 0.0069, 0.5081, 0.6165], ["Ga", 0.171, 0.8365, 0.6179], ["Ga", 0.0068, 0.0038, 0.6165], ["Ga", 0.1636, 0.335, 0.6188], ["Ga", 0.3375, 0.6699, 0.6167], ["Ga", 0.3366, 0.1697, 0.6187], ["Ga", 0.5031, 0.5002, 0.6166], ["Ga", 0.6693, 0.8317, 0.6126], ["Ga", 0.5025, 0.0021, 0.6156], ["Ga", 0.6745, 0.3363, 0.6169], ["Ga", 0.8409, 0.6699, 0.6178], ["Ga", 0.8328, 0.1636, 0.6151], ["N", 0.1727, 0.6728, 0.6026], ["N", 0.3336, 0.0029, 0.6031], ["N", 0.1717, 0.1723, 0.6033], ["N", 0.3348, 0.5004, 0.6035], ["N", 0.5029, 0.8359, 0.6014], ["N", 0.5043, 0.3335, 0.6035], ["N", 0.6715, 0.6629, 0.602], ["N", 0.8392, 0.0008, 0.6015], ["N", 0.6689, 0.1683, 0.6019], ["N", 0.8387, 0.5037, 0.6025], ["N", 0.0052, 0.8359, 0.6031], ["N", 0.9997, 0.3363, 0.603], ["Ga", 0.1676, 0.6679, 0.5597], ["Ga", 0.3327, 0.0005, 0.56], ["Ga", 0.1679, 0.168, 0.5603], ["Ga", 0.3332, 0.4997, 0.5602], ["Ga", 0.4996, 0.8337, 0.559], ["Ga", 0.5003, 0.3329, 0.5602], ["Ga", 0.6675, 0.665, 0.5593], ["Ga", 0.8349, 0.0006, 0.559], ["Ga", 0.6668, 0.1671, 0.5593], ["Ga", 0.834, 0.5006, 0.5598], ["Ga", 0.0007, 0.8334, 0.56], ["Ga", 0.0005, 0.3341, 0.5599], ["N", 0.0, 0.5, 0.5454], ["N", 0.1667, 0.8333, 0.5454], ["N", 0.0, 0.0, 0.5454], ["N", 0.1667, 0.3333, 0.5454], ["N", 0.3333, 0.6667, 0.5454], ["N", 0.3333, 0.1667, 0.5454], ["N", 0.5, 0.5, 0.5454], ["N", 0.6667, 0.8333, 0.5454], ["N", 0.5, 0.0, 0.5454], ["N", 0.6667, 0.3333, 0.5454], ["N", 0.8333, 0.6667, 0.5454], ["N", 0.8333, 0.1667, 0.5454], ["Ga", 0.0, 0.5, 0.5024], ["Ga", 0.1667, 0.8333, 0.5024], ["Ga", 0.0, 0.0, 0.5024], ["Ga", 0.1667, 0.3333, 0.5024], ["Ga", 0.3333, 0.6667, 0.5024], ["Ga", 0.3333, 0.1667, 0.5024], ["Ga", 0.5, 0.5, 0.5024], ["Ga", 0.6667, 0.8333, 0.5024], ["Ga", 0.5, 0.0, 0.5024], ["Ga", 0.6667, 0.3333, 0.5024], ["Ga", 0.8333, 0.6667, 0.5024], ["Ga", 0.8333, 0.1667, 0.5024], ["N", 0.1667, 0.6667, 0.4883], ["N", 0.3333, 1.0, 0.4883], ["N", 0.1667, 0.1667, 0.4883], ["N", 0.3333, 0.5, 0.4883], ["N", 0.5, 0.8333, 0.4883], ["N", 0.5, 0.3333, 0.4883], ["N", 0.6667, 0.6667, 0.4883], ["N", 0.8333, 1.0, 0.4883], ["N", 0.6667, 0.1667, 0.4883], ["N", 0.8333, 0.5, 0.4883], ["N", 0.0, 0.8333, 0.4883], ["N", 1.0, 0.3333, 0.4883], ["Ga", 0.1667, 0.6667, 0.4453], ["Ga", 0.3333, 1.0, 0.4453], ["Ga", 0.1667, 0.1667, 0.4453], ["Ga", 0.3333, 0.5, 0.4453], ["Ga", 0.5, 0.8333, 0.4453], ["Ga", 0.5, 0.3333, 0.4453], ["Ga", 0.6667, 0.6667, 0.4453], ["Ga", 0.8333, 1.0, 0.4453], ["Ga", 0.6667, 0.1667, 0.4453], ["Ga", 0.8333, 0.5, 0.4453], ["Ga", 0.0, 0.8333, 0.4453], ["Ga", 1.0, 0.3333, 0.4453], ["N", 0.0, 0.5, 0.4313], ["N", 0.1667, 0.8333, 0.4313], ["N", 0.0, 0.0, 0.4313], ["N", 0.1667, 0.3333, 0.4313], ["N", 0.3333, 0.6667, 0.4313], ["N", 0.3333, 0.1667, 0.4313], ["N", 0.5, 0.5, 0.4313], ["N", 0.6667, 0.8333, 0.4313], ["N", 0.5, 0.0, 0.4313], ["N", 0.6667, 0.3333, 0.4313], ["N", 0.8333, 0.6667, 0.4313], ["N", 0.8333, 0.1667, 0.4313], ["Ga", 0.0, 0.5, 0.3883], ["Ga", 0.1667, 0.8333, 0.3883], ["Ga", 0.0, 0.0, 0.3883], ["Ga", 0.1667, 0.3333, 0.3883], ["Ga", 0.3333, 0.6667, 0.3883], ["Ga", 0.3333, 0.1667, 0.3883], ["Ga", 0.5, 0.5, 0.3883], ["Ga", 0.6667, 0.8333, 0.3883], ["Ga", 0.5, 0.0, 0.3883], ["Ga", 0.6667, 0.3333, 0.3883], ["Ga", 0.8333, 0.6667, 0.3883], ["Ga", 0.8333, 0.1667, 0.3883], ["N", 0.1667, 0.6667, 0.3742], ["N", 0.3333, 1.0, 0.3742], ["N", 0.1667, 0.1667, 0.3742], ["N", 0.3333, 0.5, 0.3742], ["N", 0.5, 0.8333, 0.3742], ["N", 0.5, 0.3333, 0.3742], ["N", 0.6667, 0.6667, 0.3742], ["N", 0.8333, 1.0, 0.3742], ["N", 0.6667, 0.1667, 0.3742], ["N", 0.8333, 0.5, 0.3742], ["N", 0.0, 0.8333, 0.3742], ["N", 1.0, 0.3333, 0.3742], ["H", 0.3333, 1.0, 0.3518], ["H", 0.1667, 0.1667, 0.3518], ["H", 0.3333, 0.5, 0.3518], ["H", 0.5, 0.8333, 0.3518], ["H", 0.6667, 0.6667, 0.3518], ["H", 0.6667, 0.1667, 0.3518], ["H", 0.8333, 0.5, 0.3518], ["H", 0.0, 0.8333, 0.3518], ["H", 1.0, 0.3333, 0.3518], ["Ga", 0.9972, 0.5095, 0.0001], ["Ga", 0.1666, 0.8398, 0.0], ["Ga", 0.9889, 0.9924, 0.9986], ["Ga", 0.1654, 0.3277, 0.9988], ["Ga", 0.3219, 0.6522, 0.9994], ["Ga", 0.3308, 0.1663, 0.0084], ["Ga", 0.5007, 0.4979, 0.9991], ["Ga", 0.6556, 0.831, 0.9983], ["Ga", 0.4984, 0.9983, 0.9996], ["Ga", 0.6641, 0.3257, 0.9993], ["Ga", 0.827, 0.6651, 0.9974], ["Ga", 0.8359, 0.1697, 0.0002], ["N", 0.1663, 0.672, 0.0141], ["N", 0.3346, 0.0011, 0.0152], ["N", 0.1588, 0.159, 0.0141], ["N", 0.3319, 0.4917, 0.0141], ["N", 0.4888, 0.8264, 0.0134], ["N", 0.5002, 0.3318, 0.0147], ["N", 0.6638, 0.6679, 0.013], ["N", 0.8257, 0.9973, 0.0137], ["N", 0.6652, 0.162, 0.0145], ["N", 0.8257, 0.4987, 0.0135], ["N", 0.9943, 0.8293, 0.0134], ["N", 0.0045, 0.3411, 0.0134], ["Ga", 0.1671, 0.6674, 0.0568], ["Ga", 0.3339, 0.9981, 0.0581], ["Ga", 0.1632, 0.1657, 0.0577], ["Ga", 0.3334, 0.499, 0.0567], ["Ga", 0.4987, 0.8321, 0.0563], ["Ga", 0.5024, 0.3355, 0.0578], ["Ga", 0.6671, 0.6676, 0.0561], ["Ga", 0.8315, 0.9992, 0.0564], ["Ga", 0.6666, 0.166, 0.0569], ["Ga", 0.8324, 0.5005, 0.0564], ["Ga", 0.9985, 0.8322, 0.0563], ["Ga", 0.0009, 0.335, 0.0565], ["N", 0.0, 0.5, 0.0711], ["N", 0.1667, 0.8333, 0.0711], ["N", 0.0, 0.0, 0.0711], ["N", 0.1667, 0.3333, 0.0711], ["N", 0.3333, 0.6667, 0.0711], ["N", 0.3333, 0.1667, 0.0711], ["N", 0.5, 0.5, 0.0711], ["N", 0.6667, 0.8333, 0.0711], ["N", 0.5, 0.0, 0.0711], ["N", 0.6667, 0.3333, 0.0711], ["N", 0.8333, 0.6667, 0.0711], ["N", 0.8333, 0.1667, 0.0711], ["Ga", 0.0, 0.5, 0.1141], ["Ga", 0.1667, 0.8333, 0.1141], ["Ga", 0.0, 0.0, 0.1141], ["Ga", 0.1667, 0.3333, 0.1141], ["Ga", 0.3333, 0.6667, 0.1141], ["Ga", 0.3333, 0.1667, 0.1141], ["Ga", 0.5, 0.5, 0.1141], ["Ga", 0.6667, 0.8333, 0.1141], ["Ga", 0.5, 0.0, 0.1141], ["Ga", 0.6667, 0.3333, 0.1141], ["Ga", 0.8333, 0.6667, 0.1141], ["Ga", 0.8333, 0.1667, 0.1141], ["N", 0.1667, 0.6667, 0.1282], ["N", 0.3333, 1.0, 0.1282], ["N", 0.1667, 0.1667, 0.1282], ["N", 0.3333, 0.5, 0.1282], ["N", 0.5, 0.8333, 0.1282], ["N", 0.5, 0.3333, 0.1282], ["N", 0.6667, 0.6667, 0.1282], ["N", 0.8333, 1.0, 0.1282], ["N", 0.6667, 0.1667, 0.1282], ["N", 0.8333, 0.5, 0.1282], ["N", 0.0, 0.8333, 0.1282], ["N", 1.0, 0.3333, 0.1282], ["Ga", 0.1667, 0.6667, 0.1712], ["Ga", 0.3333, 1.0, 0.1712], ["Ga", 0.1667, 0.1667, 0.1712], ["Ga", 0.3333, 0.5, 0.1712], ["Ga", 0.5, 0.8333, 0.1712], ["Ga", 0.5, 0.3333, 0.1712], ["Ga", 0.6667, 0.6667, 0.1712], ["Ga", 0.8333, 1.0, 0.1712], ["Ga", 0.6667, 0.1667, 0.1712], ["Ga", 0.8333, 0.5, 0.1712], ["Ga", 0.0, 0.8333, 0.1712], ["Ga", 1.0, 0.3333, 0.1712], ["N", 0.0, 0.5, 0.1853], ["N", 0.1667, 0.8333, 0.1853], ["N", 0.0, 0.0, 0.1853], ["N", 0.1667, 0.3333, 0.1853], ["N", 0.3333, 0.6667, 0.1853], ["N", 0.3333, 0.1667, 0.1853], ["N", 0.5, 0.5, 0.1853], ["N", 0.6667, 0.8333, 0.1853], ["N", 0.5, 0.0, 0.1853], ["N", 0.6667, 0.3333, 0.1853], ["N", 0.8333, 0.6667, 0.1853], ["N", 0.8333, 0.1667, 0.1853], ["Ga", 0.0, 0.5, 0.2283], ["Ga", 0.1667, 0.8333, 0.2283], ["Ga", 0.0, 0.0, 0.2283], ["Ga", 0.1667, 0.3333, 0.2283], ["Ga", 0.3333, 0.6667, 0.2283], ["Ga", 0.3333, 0.1667, 0.2283], ["Ga", 0.5, 0.5, 0.2283], ["Ga", 0.6667, 0.8333, 0.2283], ["Ga", 0.5, 0.0, 0.2283], ["Ga", 0.6667, 0.3333, 0.2283], ["Ga", 0.8333, 0.6667, 0.2283], ["Ga", 0.8333, 0.1667, 0.2283], ["N", 0.1667, 0.6667, 0.2424], ["N", 0.3333, 1.0, 0.2424], ["N", 0.1667, 0.1667, 0.2424], ["N", 0.3333, 0.5, 0.2424], ["N", 0.5, 0.8333, 0.2424], ["N", 0.5, 0.3333, 0.2424], ["N", 0.6667, 0.6667, 0.2424], ["N", 0.8333, 1.0, 0.2424], ["N", 0.6667, 0.1667, 0.2424], ["N", 0.8333, 0.5, 0.2424], ["N", 0.0, 0.8333, 0.2424], ["N", 1.0, 0.3333, 0.2424], ["H", 0.3333, 1.0, 0.2648], ["H", 0.1667, 0.1667, 0.2648], ["H", 0.3333, 0.5, 0.2648], ["H", 0.5, 0.8333, 0.2648], ["H", 0.6667, 0.6667, 0.2648], ["H", 0.6667, 0.1667, 0.2648], ["H", 0.8333, 0.5, 0.2648], ["H", 0.0, 0.8333, 0.2648], ["H", 1.0, 0.3333, 0.2648], ["O", 0.476, 0.7952, 0.8514], ["Y", 0.5071, 0.8091, 0.8027], ["O", 0.8248, 0.1431, 0.6555], ["O", 0.3885, 0.6229, 0.9039], ["Y", 0.5499, 0.618, 0.7509], ["O", 0.1298, 0.3272, 0.9015], ["O", 0.7127, 0.7776, 0.8778], ["O", 0.5582, 0.8767, 0.7076], ["O", 0.1965, 0.1817, 0.722], ["O", 0.4865, 0.9972, 0.959], ["O", 0.2864, 0.1733, 0.913], ["Y", 0.1878, 0.5252, 0.7418], ["O", 0.0701, 0.8213, 0.7807], ["O", 0.1724, 0.5099, 0.835], ["Y", 0.8922, 0.7406, 0.8667], ["Y", 0.3464, 0.4389, 0.9292], ["O", 0.0134, 0.0046, 0.6573], ["O", 0.4476, 0.4108, 0.7754], ["O", 0.6754, 0.8149, 0.652], ["Y", 0.3126, 0.4563, 0.8041], ["O", 0.8679, 0.0092, 0.7246], ["O", 0.9092, 0.2786, 0.8459], ["O", 0.6708, 0.03, 0.8234], ["Y", 0.4225, 0.7833, 0.9334], ["O", 0.0244, 0.3314, 0.7203], ["O", 0.3373, 0.1763, 0.6601], ["Hf", 0.0192, 0.6716, 0.687], ["Y", 0.8221, 0.3615, 0.7493], ["O", 0.9572, 0.9789, 0.9593], ["O", 0.5142, 0.9761, 0.768], ["Y", 0.5446, 0.1774, 0.6855], ["O", 0.0125, 0.8235, 0.7125], ["Y", 0.3091, 0.8509, 0.8597], ["Y", 0.4942, 0.6091, 0.8656], ["O", 0.3536, 0.0203, 0.7158], ["Y", 0.0257, 0.3861, 0.9393], ["O", 0.2907, 0.6004, 0.9601], ["O", 0.8513, 0.5637, 0.833], ["Y", 0.4154, 0.2382, 0.7493], ["Y", 0.8919, 0.1363, 0.8091], ["O", 0.5982, 0.2633, 0.8995], ["Y", 0.8917, 0.8249, 0.7521], ["O", 0.0016, 0.5481, 0.9603], ["Y", 0.7919, 0.3819, 0.8675], ["O", 0.9978, 0.0345, 0.7795], ["O", 0.7457, 0.6186, 0.767], ["Y", 0.0621, 0.6406, 0.8102], ["O", 0.4912, 0.01, 0.6555], ["O", 0.6265, 0.2966, 0.7751], ["O", 0.854, 0.5785, 0.8973], ["Hf", 0.0335, 0.1793, 0.7456], ["O", 0.8679, 0.6674, 0.6586], ["O", 0.8693, 0.4953, 0.7077], ["O", 0.3697, 0.5256, 0.7154], ["Y", 0.7826, 0.8334, 0.9299], ["Y", 0.6917, 0.5188, 0.686], ["Y", 0.5246, 0.1228, 0.8087], ["O", 0.8693, 0.3328, 0.9072], ["O", 0.5166, 0.342, 0.7089], ["Y", 0.0605, 0.107, 0.9217], ["O", 0.5981, 0.3124, 0.8375], ["O", 0.8189, 0.6685, 0.9559], ["O", 0.988, 0.8778, 0.906], ["Y", 0.6666, 0.4575, 0.93], ["O", 0.3656, 0.6317, 0.7725], ["O", 0.1391, 0.3316, 0.7745], ["Y", 0.3592, 0.8459, 0.6855], ["O", 0.5051, 0.4988, 0.6582], ["Y", 0.919, 0.3333, 0.6799], ["O", 0.8392, 0.1731, 0.7653], ["Y", 0.1666, 0.01, 0.6886], ["O", 0.3561, 0.0594, 0.8455], ["O", 0.5441, 0.616, 0.8169], ["O", 0.0249, 0.5314, 0.6572], ["Y", 0.2741, 0.878, 0.7594], ["Hf", 0.673, 0.0019, 0.7415], ["Y", 0.6781, 0.9626, 0.8707], ["O", 0.673, 0.8445, 0.7664], ["O", 0.8593, 0.2049, 0.9611], ["Y", 0.4293, 0.2612, 0.8719], ["O", 0.3537, 0.6891, 0.6567], ["Y", 0.0268, 0.7233, 0.9318], ["O", 0.1601, 0.2965, 0.9585], ["Y", 0.5175, 0.6828, 0.6821], ["O", 0.8266, 0.0348, 0.9085], ["O", 0.3207, 0.3772, 0.8499], ["Y", 0.6922, 0.1556, 0.9296], ["Y", 0.3429, 0.0213, 0.9288], ["O", 0.3266, 0.0769, 0.7831], ["O", 0.0616, 0.1433, 0.8384], ["O", 0.7117, 0.1841, 0.715], ["Y", 0.3107, 0.3475, 0.685], ["O", 0.0168, 0.5196, 0.7701], ["O", 0.6965, 0.3438, 0.6576], ["Y", 0.1484, 0.0, 0.8137], ["O", 0.1829, 0.8914, 0.9609], ["O", 0.3008, 0.8143, 0.8074], ["Hf", 0.1095, 0.3308, 0.8583], ["O", 0.5281, 0.9742, 0.9], ["O", 0.1888, 0.7036, 0.7166], ["Y", 0.6525, 0.4857, 0.8041], ["O", 0.5095, 0.4745, 0.9596], ["O", 0.1737, 0.8375, 0.6606], ["O", 0.6499, 0.2992, 0.9598], ["O", 0.0934, 0.8187, 0.844], ["O", 0.5187, 0.4651, 0.8971], ["O", 0.1442, 0.3347, 0.6589], ["Y", 0.8267, 0.9723, 0.6778], ["O", 0.2397, 0.8145, 0.9075], ["O", 0.6838, 0.6877, 0.7107], ["O", 0.6178, 0.8188, 0.958]]}, "definitions": "The barrier for holes is the channel's valence edge less the insulator's, and that for electrons is the insulator's conduction edge less the channel's. By our own rule, the glass's valence edge passes over one filled level for every 20 anions, which in oxides usually puts it 0.2 to 0.7 eV under the highest, and with nitrogen can put it further. Its conduction edge passes over up to as many empty levels that are spread over fewer than ten atoms.", "run_times": ["r²SCAN and HSE06 on the channel's crystal (4 atoms): 11 s on 16 vCPUs (Intel Xeon).", "melt, quench and vibrations of the glass with PET-MAD, 6 runs (102 atoms): 1,525 to 1,653 s each on 4 vCPUs (AMD EPYC).", "r²SCAN relaxation of the glass in the DFT code, 6 runs (102 atoms): 103 to 610 s each on 16 vCPUs (AMD EPYC, Intel Xeon).", "levels of the glass in the DFT code, once with HSE06 and twice with dielectric-dependent PBE0, 6 runs (102 atoms): 237 to 523 s each on 16 vCPUs (AMD EPYC).", "melt and quench of the insulator on the channel with PET-MAD, 10 runs (279 atoms): 675 to 1,800 s each on 16 vCPUs (AMD EPYC, Intel Xeon).", "r²SCAN relaxation of the stack in the DFT code, 10 runs (369 atoms): 361 to 795 s each on 16 vCPUs (AMD EPYC, Intel Xeon)."]}